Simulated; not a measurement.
{"formula": "C12H8Br2N4Ni", "space_group": "Pnnm", "property": "band gap and magnetic moments under pressure", "method": {"name": "r²SCAN+rVV10, from cells of slightly less and more volume with the shape and atoms relaxed, at 0 K", "program": "dft", "known_error": "In our tests of r²SCAN on nine mostly stiff crystals without moments, the gap's dE/d ln V was on average 1.0 eV from the measured one and its dE/dP 7 meV per GPa, though a soft crystal's error per GPa can be many times that, and those tests say nothing of a magnet's slopes."}, "notes": ["Its molecules, chains or layers are only weakly bound to one another, so the modulus, and any slope per GPa, is rough.", "The remaining notes are on the crystal's structure and ground state.", "Without a U, the gap in r²SCAN+rVV10 of a compound with moments on an open d shell can be several times too narrow.", "r²SCAN+rVV10 can choose the wrong magnetic order, or give one to a crystal that really has none."], "caution": "Some of these results are doubtful; see the notes after them.", "structure": {"cell": {"a": 7.133, "b": 26.516, "c": 3.688}, "sites": [["Ni", "2a", 0, 0, 0], ["C", "4g", 0.0534, 0.1122, 0], ["C", "4g", 0.1429, 0.1584, 0], ["C", "4g", 0.3386, 0.1588, 0], ["C", "4g", 0.3323, 0.0688, 0], ["C", "4g", 0.4347, 0.113, 0], ["C", "4g", 0.4417, 0.2048, 0], ["N", "4g", 0.1446, 0.068, 0], ["N", "4g", 0.4682, 0.7589, 0], ["H", "4g", 0.0978, 0.8902, 0], ["H", "4g", 0.0638, 0.1931, 0], ["H", "4g", 0.4024, 0.0327, 0], ["H", "4g", 0.4139, 0.8887, 0], ["Br", "4g", 0.2823, 0.4665, 0]], "relaxed_in": "r²SCAN+rVV10", "starting_structure": "a measured one from the Crystallography Open Database"}, "values": {"gap_slope_with_pressure_meV_per_GPa": -214, "gap_slope_with_log_volume_eV": 2.52, "least_direct_gap_slope_with_log_volume_eV": 1.8, "log_moment_slope_with_log_volume": 0.01, "hydrostatic_bulk_modulus_GPa": 11.8}, "ground_state": {"method": "r²SCAN+rVV10", "program": "dft", "energy_above_hull_meV_per_atom": 283, "band_gap_eV": 1.77, "magnetic_order": "ferromagnetic", "kind_of_order_is_decided_in_this_method": false}, "notes_on_the_results": {"notes": ["With 2% less and more volume (steps of 0.02 in ln V), and the shape and atoms relaxed, in the same magnetic order, the pressure changes by +0.25 and −0.22 GPa, which is a bulk modulus of 11.8 GPa. Each 1% of volume changes a by 0.61%, b by 0.07% and c by 0.32%.", "The r²SCAN+rVV10 gap changes by −52 meV when squeezed and by +49 meV when stretched, so dE/d ln V is 2.52 eV and dE/dP is −214.1 meV per GPa.", "The least direct gap changes by −38 meV when squeezed and by +34 meV when stretched, so its dE/d ln V is 1.80 eV and its dE/dP is −153.2 meV per GPa.", "The integral of the spin density's size, which is 0.08 μB per atom, changes by −0.01% when squeezed and by +0.01% when stretched, so d ln m/d ln V is 0.01. The net moment doesn't change.", "Its elastic constants didn't settle whether the structure is mechanically stable, and these results are for it with its symmetry kept.", "The remaining notes are on the crystal's structure and ground state.", "The magnetic order is undecided, since the lowest states are too close to rank with confidence."]}, "run_times": {"this_property": ["r²SCAN+rVV10 relaxation in a fixed cell, 8 runs (54 atoms, 56 k-points, spin-polarised): from 26 s (2 steps) to 4.1 min (7 steps) on 16 vCPUs, summing to 12 min.", "r²SCAN+rVV10 single point with band energies, 3 runs (54 atoms, 56 k-points, bands at 28 k-points, spin-polarised): 20 to 82 s each on 16 vCPUs, summing to 2.0 min.", "Together these used 3.7 vCPU-hours."]}}